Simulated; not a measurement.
{"property": "migration barrier, by several methods", "host": "ZrO2", "host_structure": "monoclinic", "defect": "interstitial Ga", "charge": 1, "unpaired_electrons": 0, "definition": "The highest point of the lowest path that was found on which the guest can travel without end in at least one direction, counted from the defect's lowest form (a form is a relaxed local minimum), at a fixed charge and spin. As for diffusion in equilibrium, the path needn't pass through that form, though a guest that starts there has to get out of it first. The guest may take a host atom's site while that atom stays beside it (within 3.3 Å for the lowest form, unless the path has a lower one, and about 4.7 Å on the way, or 0.3 Å more in the larger cell). It leaves out the energy to form the defect, and any trapping at others. That path is r²SCAN's, for travel along [1 0 1]. A rough first look in r²SCAN tried the charges +3 and +1. This one was taken as the lowest of those over part of the gap. It needn't be the stable one at a given Fermi level.", "in_every_method": "The structures are r²SCAN's, in fixed supercells on the host's r²SCAN lattice, and the other methods' values are at those. A method shares the doubts of those that it builds on. There is no zero-point, thermal or spin–orbit term, and the two functionals have no added dispersion term. The values are for supercells with no spin polarisation, and a state with opposite moments on two parts of the defect can be lower. A charged cell has a uniform background, and no correction, which would nearly cancel in a barrier.", "check_against_measurements": "The only measured barriers of interstitials in oxides were of H, Li and He in TiO₂, SnO₂ and In₂O₃. The methods agreed far better with each other than with those. The search can miss a lower form or path, which no later method would mend, and a measured barrier can include trapping or be along a harder direction.", "methods": [{"method": "r²SCAN", "program": "dft", "how": "Plane-wave PAW DFT, on the host's r²SCAN lattice, with the supercell fixed and all atoms free. Forms were relaxed from many starts and joined by climbing-image elastic bands, in r²SCAN at 420 eV, in 96 sites with one mean-value k-point. The search then went on from its low forms and hops in 240 sites with the Γ point. In all it took 141 relaxations and 91 bands in r²SCAN. r²SCAN's barrier is from single points on the deciding structures, at 520 eV with one mean-value k-point. Those runs were made earlier, and aren't among the times below.", "known_error": "It missed 5 measured barriers in oxides by 0.42 eV on average (at worst 1.16 too low).", "barrier_eV": 2.65}, {"method": "HSE06", "program": "dft", "how": "r²SCAN's value, plus the change from r²SCAN to HSE06 in self-consistent single points, in 96 sites at 520 eV with one mean-value k-point.", "known_error": "It missed 5 measured barriers in oxides by 0.44 eV on average (at worst 1.17 too low).", "barrier_eV": 2.57}, {"method": "RPA+ on r²SCAN's orbitals", "program": "dft", "how": "r²SCAN's value, plus the change from r²SCAN to exact exchange with random-phase correlation and a local short-range correction, evaluated once on r²SCAN's orbitals. That is for the whole cell of 96 sites at 500 eV, without the cores' correlation, at the one k-point (½, ½, 0).", "known_error": "It missed 5 measured barriers in oxides by 0.47 eV on average (at worst 1.16 too low). Another k-point moved its change by up to 0.24 eV in a test with a small gap, and by 0.03 or less in four others.", "barrier_eV": 2.73, "each_run_with_its_scf": ["32.3 minutes on 32 vCPUs, with 25 GiB", "30.6 minutes on 32 vCPUs, with 25 GiB"]}, {"method": "RPA+ on HSE06's orbitals", "program": "dft", "how": "HSE06's value, plus the change from HSE06 to exact exchange with random-phase correlation and a local short-range correction, evaluated once on HSE06's orbitals. That is for the whole cell of 96 sites at 500 eV, without the cores' correlation, at the one k-point (½, ½, 0).", "known_error": "It missed 5 measured barriers in oxides by 0.47 eV on average (at worst 1.16 too low). Other k-points moved its change by up to 0.05 eV in five hops in Si and Ge.", "barrier_eV": 2.73, "each_run_with_its_scf": ["41.5 minutes on 32 vCPUs, with 37 GiB", "37.5 minutes on 32 vCPUs, with 37 GiB"]}, {"method": "CCSD(T) embedded in RPA+", "program": "dft", "how": "The value in RPA+ on HSE06's orbitals, plus the change when coupled cluster with singles, doubles and perturbative triples replaces it for 84 electrons on and around 1 Ga, 1 Zr and 8 O, in the same cell and at the same k-point. It keeps about 8 to 11 virtual natural orbitals for each occupied one, with an MP2 correction for more. The rest of the crystal stays in RPA+.", "known_error": "It missed 5 measured barriers in oxides by 0.46 eV on average (at worst 1.13 too low). A larger region or more virtual orbitals moved it by up to 0.03 eV in five simple closed-shell hops.", "barrier_eV": 2.76, "each_run_with_its_scf_and_rpa": ["109.5 minutes on 60 vCPUs, with 54 GiB", "145.5 minutes on 60 vCPUs, with 54 GiB"]}], "warnings_in_those_runs": {"correlation_precision": "With these settings, the correlated method runs partly below double precision."}, "structures": {"about": "r²SCAN's places in the smaller cell, in Å, of the atoms near the change, at the minimum and then at the saddle, where like atoms are paired by nearness. The saddle needn't lie beside the minimum, so the arrows needn't show a single hop, and an atom's periodic image may be nearer to the guest than the place that is shown. A star marks CCSD(T)'s region.", "unit_cell_ang": [[5.154, 0.0, 0.0], [0.0, 5.226, 0.0], [-0.872, 0.0, 5.259]], "supercell_ang": [[-1.744, 0.0, 10.518], [9.436, 0.0, 5.259], [-0.872, 10.451, 5.259]], "atoms": ["Ga* 0.00 0.00 0.00 → -0.94 0.05 -0.57", "Zr* -2.79 0.06 -0.68 → -3.52 0.31 0.36", "O* -1.01 -1.02 -1.56 → -0.86 -1.26 -1.85", "O* 1.22 -1.40 -0.05 → 1.09 -1.39 0.02", "O* 0.93 1.22 -1.15 → 0.75 1.10 -1.09", "O* -4.49 1.13 -1.02 → -4.52 1.18 -1.08", "O* -3.95 -1.49 -0.02 → -3.90 -1.61 -0.04", "O* -2.29 1.58 0.76 → -2.17 1.76 0.93", "O* -3.42 -0.61 -2.62 → -3.48 -0.63 -2.82", "O* -1.68 -1.16 0.98 → -1.62 -1.15 1.09", "O -4.33 -0.58 2.59 → -4.22 -0.48 2.34", "O -4.95 2.06 1.63 → -4.78 1.82 1.45", "O -1.56 1.58 -1.90 → -1.41 1.69 -2.10", "Zr -1.01 0.50 2.36 → -0.90 0.49 2.42", "Zr -0.54 2.66 -0.21 → -0.54 2.67 -0.27", "O 0.78 -0.61 2.55 → 0.78 -0.65 2.66", "Zr 0.00 0.50 -3.01 → 0.04 0.50 -3.13", "O 0.15 2.18 1.76 → 0.27 1.95 1.60", "Zr -0.57 -2.74 -0.28 → -0.53 -2.73 -0.27", "Zr 2.69 0.06 -0.85 → 2.45 0.01 -0.74", "Zr -3.22 -2.16 1.95 → -3.16 -2.28 1.98", "O 1.75 -0.62 -2.68 → 1.78 -0.58 -2.71"]}, "run_times": ["r²SCAN single point, in the DFT code, 2 runs (97 atoms): 12 to 13 s each on 16 vCPUs (AMD EPYC).", "HSE06 single point, in the DFT code, 2 runs (97 atoms): 64 to 83 s each on 16 vCPUs (AMD EPYC).", "RPA+ single point on r²SCAN's orbitals, in the DFT code, 2 runs (97 atoms): 1,836 to 1,938 s each on 32 vCPUs (AMD EPYC).", "RPA+ single point on HSE06's orbitals, in the DFT code, 2 runs (97 atoms): 2,251 to 2,493 s each on 32 vCPUs (AMD EPYC).", "CCSD(T) within RPA+ single point on HSE06's orbitals, in the DFT code, 2 runs (97 atoms): 6,571 to 8,731 s each on 60 vCPUs (Intel Xeon)."]}